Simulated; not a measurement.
{"material": "Pm-3m HoHg(111) on P6₃/mmc Ti₂InN(0001)", "family": "joints between two conductors", "design": {"substrate": "Ti2InN", "film": "HoHg", "fit": 1}, "method": "One abrupt interface between two stoichiometric slabs in vacuum, at 0 K, with the film strained to the substrate. Indices are on the axes of each space group's standard setting. Each crystal was relaxed beforehand in r²SCAN+rVV10 in VASP. The learned potential PET-MAD ranked its faces and endings, and with D3 chose the arrangement, and but for magnetic metals and some other magnets set the film's thinning and inner displacements and each slab's far face, which DFT holds as they are. r²SCAN+rVV10 in our DFT code (PAW, 480 eV, dipole correction) relaxed up to 6 Å on each side of the interface, and the same atoms of each slab alone, for up to three pairs of endings. The values are those of the pair with the highest work of separation less the cost of its two cuts, which is the potential's less what the bare slabs gain in DFT.", "check_against_measurements": {"summary": "The works were compared with published values for 30 pairs. The 6 pairs of solid elements, whose values rest on estimated surface energies, were 0.27 J/m² off (root mean square), but the 24 of a metal on a carbide, nitride or boride, mostly measured as liquid drops and then raised by 28% (the median by which the solid metals' calculated surface energies exceed their liquids' measured surface tensions), were 1.3 J/m² too high on average, and their differences hardly beat predicting none (1.15 against 1.26 J/m²). The work functions of 41 faces, nearly all of elements, were 0.31 eV off, and 0.11 eV too low on average. Works between other compounds, and the distance, are unchecked. About a fifth of the library was added after this comparison: most of its magnets, ordered alloys and semimetals, every crystal of over 24 atoms, and those with Pr, Nd or a noble gas.", "properties": {"work of separation": {"bar": "missed, with an error in a change of 1.18 J/m², against a bar of 0.45 and 1.44 for predicting no change", "least_change_taken_as_resolved": "1.45 J/m²"}, "contact potential": {"bar": "missed, with an error in a change of 0.41 eV, against a bar of 0.30 and 0.82 for predicting no change", "least_change_taken_as_resolved": "0.45 eV"}}}, "known_limit": "Where our DFT code holds a lanthanide's 4f shell in the core, it uses pslibrary's PAW files with an added f projector. That projector was set by agreement with VASP, so a repeat in VASP isn't wholly independent.", "warnings": ["The 4f electrons of Ho are held in the core, as for a trivalent atom, by pslibrary's PAW files with an added f projector that was set by agreement with VASP.", "Nothing tests how far the two crystals would react in time, or whether this interface could be grown. Other faces, endings or oxygen contents can give very different values."], "substrate": {"formula": "Ti2InN", "space_group": "P6_3/mmc", "lattice_lengths_A": [3.065, 3.065, 13.999], "face": "(0001)", "cells_in_the_ending": 1, "outer_planes_before_relaxing": "Ti, N at 1.1 Å, Ti at 2.2 Å", "on_the_relaxed_bare_face": "each element's outermost atom lies at a depth of 0.0 Å for Ti, 1.1 Å for N and 4.6 Å for In", "bare_work_function_eV": 4.87}, "film": {"formula": "HoHg", "space_group": "Pm-3m", "lattice_lengths_A": [3.66, 3.66, 3.66], "face": "(111)", "cells_in_the_ending": 1, "outer_planes_before_relaxing": "Hg, Ho at 1.1 Å, Hg at 2.1 Å", "on_the_relaxed_bare_face": "each element's outermost atom lies at a depth of 0.0 Å for Hg and 0.9 Å for Ho", "note": "The lattice lengths are the unstrained crystal's, and the bare levels the strained film's.", "bare_work_function_eV": 3.77}, "fit": "1 cell of HoHg(111) on 3 of Ti₂InN(0001), with [1-10] along [1-100], in 24.4 Å² and 36 atoms; the film is strained by +2.6% and +2.6% in the plane and −1.4% along its normal", "values": {"work_of_separation_J_per_m2": 2.98, "shortest_distance_across_A": 2.83, "contact_potential_eV": -1.1}, "standard_errors": {}, "definitions": {"work_of_separation_J_per_m2": "The energy to part the interface into two relaxed slabs, with the film still strained.", "shortest_distance_across_A": "The shortest distance between an atom of the substrate and one of the film.", "contact_potential_eV": "The film's work function less the substrate's, on the bare faces that join."}, "search": ["the learned potential PET-MAD, with D3's dispersion, relaxed 32 placings of 4 pairs of endings, and has a work of separation of 3.11 J/m² for this one", "Ti₂InN ends, before relaxing and in one cell of its face, in Ti, N at 1.1 Å, Ti at 2.2 Å", "HoHg ends, before relaxing and in one cell of its face, in Hg, Ho at 1.1 Å, Hg at 2.1 Å", "the potential has no spin, and was given Y in place of Ho"], "other_endings": ["in the same DFT with HoHg ending in Ho, Hg at 1.1 Å, Ho at 2.1 Å, which ranks 0.24 J/m² behind: contact potential −1.98 eV and work of separation 2.72 J/m², with a bare work function of 2.89 eV for HoHg and Hg–Ti nearest across (its joined cell's furthest atom, of Ho, moved 0.68 Å)", "in the same DFT with Ti₂InN ending in In, Ti at 2.4 Å, which ranks 0.94 J/m² behind: contact potential −0.12 eV and work of separation 2.06 J/m², with a bare work function of 3.90 eV for Ti₂InN and Hg–In nearest across (its joined cell's furthest atom, of Hg, moved 0.31 Å)"], "bonding": "shortest distance across 2.83 Å (Hg–Ti, the film's atom first); contacts within 1.17 times their covalent radii and 0.7 Å of both atoms' shortest: Hg–Ti 12.3 per nm² at 2.83–2.84 Å, Ho–Ti 12.3 per nm² at 3.40 Å", "structure": {"cell_A": [[0.0, 5.309, 0.0], [-4.597, -2.654, 0.0], [0.0, 0.0, 38.4]], "symbols": "In Ti N Ti In Ti N Ti In Ti N Ti In Ti N Ti In Ti N Ti In Ti N Ti Ho Hg Ho Hg Ho Hg Ho Hg Ho Hg Ho Hg", "substrate_atoms": 24, "positions_from_the_learned_potential_A": [[-3.07, 1.76, 6.71], [-1.54, 0.88, 9.16], [-3.07, -0.0, 10.27], [-3.07, 1.77, 11.37], [-1.53, 0.88, 13.73], [-3.06, 1.77, 16.08], [-3.05, 0.0, 17.17], [-1.55, 0.9, 18.28], [-0.01, 1.76, 6.71], [-3.07, 3.53, 9.16], [-0.0, 5.31, 10.27], [-0.0, 1.77, 11.37], [-3.06, -1.77, 13.73], [-0.0, 1.77, 16.1], [-0.01, 5.3, 17.17], [-3.07, 3.52, 18.28], [-1.54, 4.41, 6.71], [-0.0, 3.53, 9.16], [-1.54, 2.65, 10.27], [-1.54, 4.42, 11.37], [-0.0, 3.54, 13.73], [-1.53, -0.88, 16.09], [-1.54, 2.67, 17.17], [-4.58, 0.89, 18.28], [-0.02, 1.77, 31.69], [-3.08, 1.77, 31.05], [-1.55, -0.89, 29.78], [-0.02, 1.77, 28.68], [-3.08, 1.76, 27.62], [-1.55, -0.89, 26.55], [-0.01, 1.77, 25.51], [-3.08, 1.77, 24.48], [-1.55, -0.89, 23.49], [-0.01, 1.77, 22.19], [-3.08, 1.76, 21.2], [-1.54, -0.89, 20.52]], "relaxed_positions_A": [[-3.07, 1.76, 6.71], [-1.54, 0.88, 9.16], [-3.07, -0.0, 10.27], [-3.07, 1.77, 11.37], [-1.53, 0.88, 13.73], [-3.07, 1.77, 16.11], [-3.05, 0.0, 17.22], [-1.56, 0.89, 18.32], [-0.01, 1.76, 6.71], [-3.07, 3.53, 9.16], [-0.0, 5.31, 10.27], [-0.0, 1.77, 11.37], [-3.06, -1.77, 13.73], [-0.0, 1.77, 16.12], [-0.01, 5.3, 17.22], [-3.06, 3.51, 18.32], [-1.54, 4.41, 6.71], [-0.0, 3.53, 9.16], [-1.54, 2.65, 10.27], [-1.54, 4.42, 11.37], [0.0, 3.54, 13.73], [-1.53, -0.89, 16.12], [-1.54, 2.66, 17.22], [-4.58, 0.9, 18.31], [-0.02, 1.75, 31.56], [-3.09, 1.75, 30.92], [-1.56, -0.91, 29.64], [-0.02, 1.76, 28.55], [-3.08, 1.75, 27.49], [-1.55, -0.9, 26.42], [-0.02, 1.75, 25.37], [-3.08, 1.76, 24.41], [-1.54, -0.89, 23.44], [-0.01, 1.76, 21.96], [-3.07, 1.77, 21.24], [-1.54, -0.89, 20.53]], "largest_force_eV_per_A": 0.027}, "run_times": ["structure search with the learned potential PET-MAD and D3 (36 atoms): 65 s on 16 vCPUs (AMD EPYC).", "r²SCAN+rVV10 relaxation of a slab in our DFT code, 7 runs (12 to 36 atoms): 33 to 214 s each on 16 vCPUs (Intel Xeon).", "r²SCAN+rVV10 single point of a slab in our DFT code, 7 runs (12 to 36 atoms): 40 to 200 s each on 16 vCPUs (AMD EPYC, Intel Xeon)."]}